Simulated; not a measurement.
{"formula": "Zr2Co2In", "space_group": "P4/mbm", "property": "shifts of the vibrations at Γ with pressure", "method": {"name": "harmonic modes at Γ, from force constants by displacements in r²SCAN, in cells with 2% less and more volume, with the shape and atoms relaxed, in the same magnetic order", "program": "The DFT code, with our own scripts for the modes and their slopes", "known_error": "In our only test on a metal, Sb, the slope was nearly twice the measured one, while in 14 insulators without moments, half of 62 measured slopes, all under 10 cm⁻¹ per GPa, were met within 0.4."}, "notes": ["A Grüneisen parameter is −d ln ν/d ln V, and a slope is that times the frequency over the bulk modulus, both at zero pressure and 0 K.", "In our tests, two codes' Grüneisen parameters differed by up to 0.15 for lines above 170 cm⁻¹, and mostly by up to 0.4 for those from 90 to 150, and none under 90 was compared. For a line near 90 cm⁻¹ that pressure softens fast, they were −5.9 and −4.4.", "In our tests on 20 non-magnetic metals in r²SCAN, 1.5 times the k-points along each axis changed the highest line's Grüneisen parameter by 3% or less in 18, and by 10 and 14% in the other two.", "The k-points can move a metal's low modes far: in our tests a denser mesh raised one by half in one metal, and made a large imaginary one real in another.", "The remaining notes are on the crystal's structure and ground state.", "r²SCAN puts the magnetic metals Cr, Fe and Co too low in energy beside many of their compounds, so one that has been made can seem unstable, most of all where that element is among its competing phases.", "r²SCAN can give a metal moments that are too large, or that the real one lacks, and can choose the wrong order."], "caution": "Some of these results are doubtful; see the notes after them.", "structure": {"cell": {"a": 7.23, "c": 3.336}, "sites": [["Zr", "4g", 0.1738, 0.6738, 0], ["Co", "4h", 0.3826, 0.8826, 0.5], ["In", "2b", 0, 0, 0.5]], "relaxed_in": "r²SCAN", "starting_structure": "a calculated one from the Materials Project"}, "values": {"highest_mode_slope_cm-1_per_GPa": 2.6, "highest_mode_gruneisen_parameter": 1.23, "least_gruneisen_parameter_of_modes_from_50_cm-1": 1.09, "modes": [{"frequency_cm-1": 100, "symmetry": "Eu", "allowed_in": "infrared", "gruneisen_parameter": 1.3, "slope_cm-1_per_GPa": 1.1, "kinetic_energy_and_motion": "In 48%, Zr 42%"}, {"frequency_cm-1": 101, "symmetry": "A1u", "allowed_in": "neither Raman nor infrared", "gruneisen_parameter": 1.6, "slope_cm-1_per_GPa": 1.3, "kinetic_energy_and_motion": "In 100%"}, {"frequency_cm-1": 117, "symmetry": "A2u", "allowed_in": "infrared", "gruneisen_parameter": 1.5, "slope_cm-1_per_GPa": 1.4, "kinetic_energy_and_motion": "In 72%, Co 17%"}, {"frequency_cm-1": 117, "symmetry": "A1g", "allowed_in": "Raman", "gruneisen_parameter": 1.7, "slope_cm-1_per_GPa": 1.6, "kinetic_energy_and_motion": "Zr 90%"}, {"frequency_cm-1": 121, "symmetry": "A2g", "allowed_in": "neither Raman nor infrared", "gruneisen_parameter": 1.7, "slope_cm-1_per_GPa": 1.7, "kinetic_energy_and_motion": "Zr 89%"}, {"frequency_cm-1": 129, "symmetry": "B1g", "allowed_in": "Raman", "gruneisen_parameter": 1.5, "slope_cm-1_per_GPa": 1.6, "kinetic_energy_and_motion": "Zr 79%, Co 21%"}, {"frequency_cm-1": 132, "symmetry": "Eg", "allowed_in": "Raman", "gruneisen_parameter": 1.1, "slope_cm-1_per_GPa": 1.2, "kinetic_energy_and_motion": "Zr 65%, Co 35%"}, {"frequency_cm-1": 132, "symmetry": "B1u", "allowed_in": "neither Raman nor infrared", "gruneisen_parameter": 1.5, "slope_cm-1_per_GPa": 1.6, "kinetic_energy_and_motion": "Zr 90%"}, {"frequency_cm-1": 137, "symmetry": "Eu", "allowed_in": "infrared", "gruneisen_parameter": 1.6, "slope_cm-1_per_GPa": 1.8, "kinetic_energy_and_motion": "In 75%, Co 17%"}, {"frequency_cm-1": 166, "symmetry": "B1u", "allowed_in": "neither Raman nor infrared", "gruneisen_parameter": 1.3, "slope_cm-1_per_GPa": 1.7, "kinetic_energy_and_motion": "Co 90%"}, {"frequency_cm-1": 171, "symmetry": "Eu", "allowed_in": "infrared", "gruneisen_parameter": 2.1, "slope_cm-1_per_GPa": 3.0, "kinetic_energy_and_motion": "Co 42%, Zr 31%, In 27%"}, {"frequency_cm-1": 178, "symmetry": "B2g", "allowed_in": "Raman", "gruneisen_parameter": 2.23, "slope_cm-1_per_GPa": 3.3, "kinetic_energy_and_motion": "Zr 100%"}, {"frequency_cm-1": 179, "symmetry": "B1g", "allowed_in": "Raman", "gruneisen_parameter": 1.09, "slope_cm-1_per_GPa": 1.6, "kinetic_energy_and_motion": "Co 79%, Zr 21%"}, {"frequency_cm-1": 183, "symmetry": "A2g", "allowed_in": "neither Raman nor infrared", "gruneisen_parameter": 1.23, "slope_cm-1_per_GPa": 1.9, "kinetic_energy_and_motion": "Co 89%"}, {"frequency_cm-1": 184, "symmetry": "Eg", "allowed_in": "Raman", "gruneisen_parameter": 1.66, "slope_cm-1_per_GPa": 2.5, "kinetic_energy_and_motion": "Co 65%, Zr 35%"}, {"frequency_cm-1": 187, "symmetry": "Eu", "allowed_in": "infrared", "gruneisen_parameter": 1.54, "slope_cm-1_per_GPa": 2.4, "kinetic_energy_and_motion": "Zr 47%, Co 33%, In 21%"}, {"frequency_cm-1": 202, "symmetry": "A2u", "allowed_in": "infrared", "gruneisen_parameter": 1.71, "slope_cm-1_per_GPa": 2.8, "kinetic_energy_and_motion": "Co 55%, Zr 44%"}, {"frequency_cm-1": 212, "symmetry": "Eu", "allowed_in": "infrared", "gruneisen_parameter": 1.35, "slope_cm-1_per_GPa": 2.4, "kinetic_energy_and_motion": "Co 70%, Zr 29%"}, {"frequency_cm-1": 255, "symmetry": "A1g", "allowed_in": "Raman", "gruneisen_parameter": 1.47, "slope_cm-1_per_GPa": 3.1, "kinetic_energy_and_motion": "Co 90%"}, {"frequency_cm-1": 261, "symmetry": "B2g", "allowed_in": "Raman", "gruneisen_parameter": 1.23, "slope_cm-1_per_GPa": 2.6, "kinetic_energy_and_motion": "Co 100%"}], "bulk_modulus_GPa": 122, "percent_change_of_axes_for_1_percent_of_volume": {"a": 0.3, "c": 0.41}}, "ground_state": {"method": "r²SCAN", "program": "dft", "energy_above_hull_meV_per_atom": 1, "magnetic_order": "antiferromagnetic"}, "notes_on_the_results": {"notes": ["If it's really a metal, free electrons largely hide the infrared lines.", "A separate calculation of its harmonic spectrum, by frozen waves, found no imaginary mode at its own wavevectors."]}, "run_times": {"this_property": ["r²SCAN relaxation in a fixed cell, 5 runs (10 atoms, 500 k-points, spin-polarised): from 22 s (1 step) to 36 s (3 steps) on 16 vCPUs (AMD EPYC), summing to 2.5 min.", "r²SCAN finite-difference Γ-point phonons with their ground state, 3 runs (10 atoms, 500 k-points, spin-polarised): 12 to 16 min each on 16 vCPUs (AMD EPYC), summing to 43 min.", "Together these used 12 vCPU-hours."]}}